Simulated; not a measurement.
{"formula": "TaAs", "space_group": "I4_1md", "property": "dilute substitutional solute", "of": {"solute": "W"}, "method": {"name": "r²SCAN supercell, relaxed in a fixed cell and corrected for its strain", "program": "our DFT code", "known_error": "In pure non-magnetic metals, plain r²SCAN missed 22 measured heats of solution by 0.13 eV on average and up to 0.5, 32 changes of volume by 0.6 Å³ and up to 3.8, with transition metals' the worst, and 18 bindings with a vacancy by 0.07 eV and up to 0.2, and all three heats at saturation were 0.3 to 0.7 eV too high; no compound was checked."}, "notes": ["One atom of W took the place of one of Ta or As in a supercell of 48 atoms that repeats every 9.7 Å, and the atoms were relaxed in the fixed cell. Each of two unlike sites was calculated.", "No site between the atoms was calculated. Each relaxation kept its starting symmetry, so a lower form with less would have been missed. Zero-point motion and the entropy of vibrations are left out.", "The values leave out spin–orbit coupling."], "caution": "Some of these results are doubtful; see the notes after them.", "values": {"replaces": "Ta", "heat_of_solution_from_its_element_eV": 0.65, "chemical_potential_of_the_replaced_atom_for_that_heat_from_its_element_eV": -0.93, "heat_of_solution_at_saturation_eV": 0.65, "change_of_volume_Å3_per_solute_atom": -2.5}, "structure": {"cell": {"a": 3.442, "c": 11.713}, "sites": [["Ta", "4a", 0, 0, 0], ["As", "4a", 0, 0, 0.4174]], "relaxed_in": "r²SCAN", "starting_structure": "a calculated one from the Materials Project"}, "ground_state": {"method": "r²SCAN", "program": "our DFT code", "energy_above_hull_meV_per_atom": 0, "magnetic_order": "none"}, "notes_on_the_results": {"notes": ["Its heat of solution on Ta is 0.65 eV, counted from bcc W (space group Im-3m). That is for the growth of the host that favours the solute most, with a chemical potential, counted from the element at 0 K, of −0.93 eV for Ta, in equilibrium with solid TaAs₂ from the Materials Project. It would be 5.03 eV on As, in the growth that favours each. None of the compounds of W that were calculated would form first in that growth, so the heat at saturation is the same. The higher that is, the less dissolves.", "Relaxing moves the nearest atoms: 6 As by 0.02 Å inwards on average. By the cell's stress and the host's bulk modulus, each atom of W would shrink the crystal by 2.5 Å³, or 15% of a mean atom's volume. The W has next to no moment.", "Only the neutral solute was calculated. The host's bands only touch or overlap slightly, so the real crystal may have a gap, and a charged solute may then cost less.", "The remaining notes are on the crystal's structure and ground state.", "Only estimates put some other structures of this formula higher, so one may still be lower. They rest partly on a stored DFT result in VASP's r²SCAN, shifted by a fit to the scale of our DFT code's r²SCAN, and partly on a structure that a learned potential relaxed, and DFT didn't.", "The ground state's bands, in r²SCAN, touch or overlap only slightly, and that functional can close a real gap."]}, "run_times": {"this_property": ["Choice of a supercell: 2 s on 16 vCPUs (Intel Xeon).", "Our DFT code, r²SCAN single point, 7 runs: from 14 s (4 atoms, 2,304 k-points) to 2.4 min (48 atoms, 192 k-points) on 16 vCPUs (AMD EPYC), summing to 7.9 min.", "Our DFT code, r²SCAN relaxation in a fixed cell, 4 runs (48 atoms, 3×3×3 k-mesh): from 43 s (4 steps) to 76 s (6 steps) on 16 vCPUs (AMD EPYC), summing to 3.8 min.", "Together these used 3.1 vCPU-hours.", "Its runs, timed or not, include those on the perfect crystal, but not any shared ones behind its elements' energies and its competing phases."]}}